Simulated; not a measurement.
{"formula": "CaPdIrO6", "space_group": "P-31c", "property": "Bader charges", "method": {"name": "r²SCAN, with Bader's analysis of the density", "program": "our DFT code", "known_error": "In our tests on over 100 crystals, our DFT code's and VASP's mean charges of an element differed by 0.01 e in the median, and by about 0.3 e at most, in perchlorates, where our DFT code's match a calculation with all the electrons."}, "notes": ["A Bader charge is not an oxidation state: in a salt it's usually smaller, and in an alloy it also counts how the atoms share the space.", "Our own script averages the atoms' charges, and gives any maximum of the density on a bond between two like atoms of a non-metal or metalloid to those atoms.", "The values leave out spin–orbit coupling.", "The remaining notes are on the crystal's structure and ground state.", "The magnetic orders were compared without spin–orbit coupling, which is strong on Ir, and can change which is lowest.", "r²SCAN can choose the wrong magnetic order, or give one to a crystal that really has none."], "caution": "The crystal's structure or ground state is in some doubt; see the notes after the results.", "structure": {"cell": {"a": 5.168, "c": 9.963}, "sites": [["Ca", "2b", 0, 0, 0], ["Pd", "2c", "1/3", "2/3", 0.25], ["Ir", "2d", "2/3", "1/3", 0.25], ["O", "12i", 0.0092, 0.3691, 0.6434]], "relaxed_in": "r²SCAN", "starting_structure": "a calculated one from the Alexandria database"}, "values": {"mean_charges_e": {"Ca": 1.67, "Pd": 1.54, "Ir": 2.27, "O": -0.91}, "mean_basin_volumes_Å3": {"Ca": 12.3, "Pd": 10.9, "Ir": 10.8, "O": 13.5}}, "ground_state": {"method": "r²SCAN", "program": "our DFT code", "energy_above_hull_meV_per_atom": 14, "magnetic_order": "antiferromagnetic"}, "notes_on_the_results": {"notes": ["The remaining notes are on the crystal's structure and ground state.", "Without a U, the gap in r²SCAN of a compound with moments on an open d shell can be several times too narrow."]}, "run_times": {"this_property": ["Our DFT code, r²SCAN single point with Bader charges (18 atoms, 196 k-points, spin-polarised): 26 s on 16 vCPUs (AMD EPYC)."]}}